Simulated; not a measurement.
{"formula": "RuO2", "space_group": "P4_2/mnm", "property": "relaxed structure and ground state", "method": {"name": "BEEF-vdW", "program": "VASP 6.6.1", "in_general": "The crystal is relaxed with density functional theory in VASP, a plane-wave PAW code, using BEEF-vdW, a nonlocal van der Waals functional that was trained on molecules, solids and surfaces, with spin. DFT starts from a learned potential's guess (PET-MAD or PET-OMat) where that lies near the starting structure, and from the starting structure too where the guess goes far. A few collinear magnetic orders are tried wherever a moment survives, and the relaxation keeps the starting symmetry unless such an order lowers it. All this is at 0 K, for perfectly ordered crystals, without zero-point energy, spin–orbit coupling or a Hubbard U. VASP gives the energies, forces and stresses, and our own optimiser moves the atoms and the cell, with the stress corrected for the finite cutoff."}, "values": {"volume_Å3_per_atom": 10.81, "density_g_per_cm3": 6.82, "formation_energy_eV_per_atom": -0.994, "band_gap_eV": 0.0, "magnetic_order": "none"}, "structure": {"cell": {"a": 4.546, "c": 3.138}, "sites": [["Ru", "2a", 0, 0, 0], ["O", "4f", 0.3055, 0.3055, 0]], "relaxed_in": "BEEF-vdW", "starting_structure": "a measured one from the Crystallography Open Database", "before_relaxation": {"space_group": "P4_2/mnm", "cell": {"a": 4.492, "c": 3.107}, "sites": [["Ru", "2a", 0, 0, 0], ["O", "4f", 0.3058, 0.3058, 0]]}}, "measured": ["Measured at an unlisted temperature: a = 4.492 Å and c = 3.107 Å (Baur and Khan, Acta Crystallographica B, 1971; COD 9007541). The relaxed volume is 3.4% larger. In the measured cell, the relaxed fractional coordinates put every atom within 0.01 Å of its measured place."], "notes_on_the_results": {"notes": ["Relaxed RuO₂: space group P4_2/mnm, 6 atoms in the primitive cell, 10.81 Å³ per atom, 6.82 g/cm³", "Neighbours: Ru has 6 O (2 at 1.96 and 4 at 2.01 Å) [RuO₆ octahedron, angles 77 to 103°]. O has 3 Ru (1 at 1.96 and 2 at 2.01 Å). The shortest Ru–Ru distance is 3.14 Å.", "Formation energy: −0.994 eV per atom, from hcp Ru (space group P6_3/mmc) and O₂ molecules.", "Magnetism: no moments. No lower state came from starting with parallel or opposed spins.", "Band gap (BEEF-vdW): none, so it is a metal. The density of states at the Fermi level, averaged over about 0.1 eV, is 0.60 per eV per atom."]}, "run_times": {"this_calculation": ["VASP, BEEF-vdW single point, 9 runs: from 22 s (6 atoms, 192 k-points, light settings) to 2.2 min (12 atoms, 96 k-points, spin-polarised, light settings) on 16 vCPUs, summing to 11 min.", "The learned potential PET-OMat, finite-difference Hessian to precondition DFT's relaxation (6 atoms): 9 s on 4 vCPUs (AMD EPYC).", "VASP, BEEF-vdW relaxation (6 atoms, 300 k-points, 3 steps): 61 s on 16 vCPUs (Intel Xeon).", "VASP, BEEF-vdW single point with band energies (6 atoms, 648 k-points, bands at 165 k-points): 50 s on 16 vCPUs (AMD EPYC).", "Together these used 3.5 vCPU-hours."]}}